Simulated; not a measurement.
{"property": "cleavage", "host": "NiSi", "host_structure": "MnP-type", "plane": "(0 1 0)", "series": ["The cleavage of MnP-type NiSi", "The cleavage of MnP-type crystals on (0 1 0)"], "definition": "The work of separation is the energy to part the crystal at a cut, per unit area, and so is the sum of the two new faces' energies. The rigid one moves the two sides apart with no atom relaxed, and the traction is its slope with the opening. The cut is the one with the lowest relaxed work that was found in the plane's own cell, and the lowest work also counts any wider cell that was searched. Griffith's toughness is the stress intensity at which a sharp mode-I crack on this plane releases the lowest work, by anisotropic elasticity in plane strain. It is given as a range over the directions of the crack's front. It leaves out lattice trapping and plastic flow, so a ductile metal's real toughness is far higher. The z axis is the plane's normal, so a slab's upper face is (0 1 0).", "method": "r²SCAN in VASP 6.6.1 (a patched build), on 40 atoms that are 16.7 Å thick, in a cell of 5.11 × 5.56 Å, with about 12.5 Å of vacuum once they're apart. The learned potential PET-MAD ranked 14 cuts of the plane's own cell, and searched the lowest for other forms, in 146 relaxations from shakes and bursts of heat. No wider cell was searched. r²SCAN then relaxed the starts that are listed, and every value and structure here is DFT's. No atom was added or removed, and a reconstruction of a longer period would be missed. Proposed forms in which a layer peels off were left out, since in a metastable crystal they begin another phase. So were clean faces on which the search's heat or hard shakes had put an atom on another element's site, or sunk one metal below another, which takes diffusion. The slab's middle, with 8 of its atoms, was held as in the crystal. The rest was relaxed on 16 k-points, and the energy is on 48 k-points, with Methfessel–Paxton smearing of 0.2 eV and, where its faces differ, a dipole correction. A relaxation had that only if the slab has a gap and its two vacuum levels differ by over 1 eV. The closed cell has the same points in the plane, and its cut was opened by lengthening its third vector, with fewer points along that as it opens, which can move the curve's tail by up to 3% of the work. All values are from plane waves to 600 eV and the PAW datasets Ni_sv_GW and Si. Stresses were corrected for the basis's Pulay stress. Moments, parallel on each face, were tried on any d elements among the atoms that lose bonds. A magnetic state is given if it's over 4 meV lower, so where moments are just setting in, a traction can be too high by a few per cent of the peak. PBEsol, RPBE and r²SCAN+rVV10 repeated the key energies, and the traction at r²SCAN's peak, as single points on its structures, strained to their own lattices, but for r²SCAN+rVV10, which is on r²SCAN's. The other functionals had the starting moments of r²SCAN's magnetic states, and tried no others. Bader's charges are from critic2. Neighbours are listed out to 2.76 Å, or to 1.22 times the nearest one's distance if that is more, and gaps are those on the k-mesh. There is no spin–orbit coupling, zero-point motion or temperature.", "known_errors": "The main method missed its check against published measurements, most of them taken from abstracts or at second hand: Griffith's toughness was off by 64% (1.3 MPa√m) at the median of 12 measured planes of metallic crystals, and too low in 9, as plastic flow adds to the real one, and the order was right in 60% of the pairs whose measurements differ by over 30%. The plane of lowest toughness was one that is seen to cleave most readily in 36 of 47 crystals. In a sample of planes, a finer k-mesh or a thicker slab moved the work by under 1%, but by 3% where a face reconstructs deeply. Single points in a second code, our DFT code, on the same structures gave most works within 2%, and all within about 4%. With dispersion a slab still attracts its images: twice the vacuum raised such functionals' works by up to 0.013 J/m², which is 3% of a layered crystal's. A harder search of the wider cells was then added wherever a wider form competes, except in metallic elements, but such a plane may have a still lower one. The traction is that of the cut of the lowest rigid work, and on the learned potential another cut's peak is over 10% lower in 4% of planes.", "rigid_work_of_separation_J_per_m2": {"r2SCAN": 4.28, "PBEsol": 4.48, "RPBE": 3.47, "r2SCAN+rVV10": 4.83}, "relaxed_work_of_separation_J_per_m2": {"r2SCAN": 4.07, "PBEsol": 4.33, "RPBE": 3.29, "r2SCAN+rVV10": 4.61}, "agreement_on_the_lowest_work": "The methods span 1.32 J/m², or 32% of their mean size.", "peak_traction_GPa": {"r2SCAN": 31.9, "PBEsol": 32.1, "RPBE": 26.6, "r2SCAN+rVV10": 33.1}, "agreement_on_the_traction": "The methods span 6.5 GPa, or 21% of their mean size.", "opening_at_the_peak_r2SCAN_ang": 0.6, "Griffith_toughness_r2SCAN_MPa_sqrt_m": [0.93, 0.97], "stiffness_along_the_normal_r2SCAN_GPa": 242, "cut": {"bonds_broken_in_the_cell": "4 Ni–Si of 2.30 Å, 4 Ni–Si of 2.39 Å, 2 Si–Si of 2.65 Å, 2 Ni–Ni of 2.69 Å", "outermost_atoms": "2 Ni + 2 Si on both faces", "gap_between_its_atomic_planes_ang": 1.67, "bonds_broken_per_nm2": 42.2, "rigid_work_per_broken_bond_r2SCAN_eV": 0.63}, "perfect_crystal_r2SCAN": {"space_group": "Pnma (62)", "conventional_cell_to_which_the_indices_refer": {"a_ang": 5.11, "b_ang": 3.347, "c_ang": 5.561}, "atoms": [{"element": "Ni", "neighbours_ang": "1 Si at 2.264, 2 Si at 2.304, 1 Si at 2.363, 2 Si at 2.389, 2 Ni at 2.644, 2 Ni at 2.686", "bader_charge_e": -0.56}, {"element": "Si", "neighbours_ang": "1 Ni at 2.264, 2 Ni at 2.304, 1 Ni at 2.363, 2 Ni at 2.389, 2 Si at 2.646", "bader_charge_e": 0.56}]}, "rigid_opening_r2SCAN": {"columns": ["opening_ang", "energy_J_per_m2", "traction_GPa"], "rows": ["0 | 0.0 | -0.07", "0.15 | 0.125 | 16.1", "0.3 | 0.446 | 26.0", "0.45 | 0.874 | 30.6", "0.6 | 1.341 | 31.9", "0.8 | 1.951 | 29.1", "1.05 | 2.609 | 23.5", "1.4 | 3.289 | 15.9", "1.9 | 3.834 | 7.17", "2.6 | 4.132 | 2.83", "3.6 | 4.244 | 0.62", "apart | 4.284 | –"]}, "starts_on_the_coarser_mesh_r2SCAN": [{"start": "the rigid cut", "work_J_per_m2": 4.07, "ended": "as the one given"}, {"start": "the rigid cut", "cut": {"bonds_broken_in_the_cell": "1 Ni–Si of 2.26 Å, 4 Ni–Si of 2.30 Å, 1 Ni–Si of 2.36 Å, 4 Ni–Si of 2.39 Å, 2 Si–Si of 2.65 Å, 2 Ni–Ni of 2.69 Å", "outermost_atoms": "1 Si on the upper face and 2 Ni + 1 Si on the lower", "shape": "it shares one atomic plane's atoms between the sides"}, "work_J_per_m2": 4.81}, {"start": "a shake of the best", "work_J_per_m2": 4.07}], "relaxed_slab_r2SCAN": {"work_function_eV": 4.87, "outermost_atoms_of_either_face": [{"element": "Si", "depth_ang": 0.0, "moved_outwards_ang": -0.05, "moved_sideways_ang": 0.09, "neighbours_ang": "1 Ni at 2.251, 1 Ni at 2.272, 1 Ni at 2.291, 1 Ni at 2.391, 1 Si at 2.574", "bader_charge_e": 0.38}, {"element": "Ni", "depth_ang": 0.08, "moved_outwards_ang": -0.13, "moved_sideways_ang": 0.01, "neighbours_ang": "1 Si at 2.222, 1 Si at 2.251, 2 Si at 2.273, 1 Ni at 2.617, 2 Ni at 2.642", "bader_charge_e": -0.47}, {"element": "Ni", "depth_ang": 1.62, "moved_outwards_ang": 0.0, "moved_sideways_ang": 0.03, "neighbours_ang": "1 Si at 2.260, 2 Si at 2.294, 1 Si at 2.354, 1 Si at 2.378, 1 Si at 2.391, 1 Ni at 2.617, 2 Ni at 2.638, 1 Ni at 2.711", "bader_charge_e": -0.62}, {"element": "Si", "depth_ang": 1.62, "moved_outwards_ang": 0.0, "moved_sideways_ang": 0.04, "neighbours_ang": "1 Ni at 2.222, 1 Ni at 2.260, 1 Ni at 2.274, 1 Ni at 2.327, 1 Ni at 2.354, 1 Ni at 2.391, 1 Si at 2.574, 1 Si at 2.656", "bader_charge_e": 0.68}], "structure": {"cell_ang": [[5.11, 0.0, 0.0], [0.0, 5.561, 0.0], [0.0, 0.0, 27.6]], "atoms_ang": ["Ni -0.034 1.053 6.382", "Ni -2.589 1.727 6.382", "Si -0.861 3.168 6.303", "Si -3.416 5.173 6.303", "Ni -2.489 3.842 7.920", "Ni -5.043 4.499 7.920", "Si -1.603 0.462 7.920", "Si -4.157 2.318 7.920", "Ni -0.022 1.054 9.613", "Ni -2.577 1.727 9.613", "Si -0.898 3.244 9.584", "Si -3.453 5.098 9.584", "Ni -2.504 3.834 11.272", "Ni -5.059 4.507 11.272", "Si -1.634 0.459 11.274", "Si -4.188 2.322 11.274", "Ni -0.040 1.050 12.944", "Ni -2.595 1.731 12.944", "Si -0.913 3.246 12.944", "Si -3.468 5.096 12.944", "Ni -2.515 3.830 14.618", "Ni -5.069 4.511 14.618", "Si -1.642 0.465 14.618", "Si -4.197 2.315 14.618", "Ni -0.051 1.054 16.290", "Ni -2.606 1.727 16.290", "Si -0.921 3.239 16.288", "Si -3.476 5.102 16.288", "Ni -2.533 3.834 17.949", "Ni -5.087 4.507 17.949", "Si -1.656 0.463 17.978", "Si -4.211 2.317 17.978", "Ni -0.066 1.062 19.642", "Ni -2.621 1.719 19.642", "Si -0.952 3.243 19.642", "Si -3.507 5.098 19.642", "Ni -2.520 3.834 21.180", "Ni -5.075 4.508 21.180", "Si -1.694 0.388 21.259", "Si -4.249 2.393 21.259"]}}, "run_times": ["r²SCAN relaxation of the crystal, in VASP (8 atoms): 1,353 s on 32 vCPUs (AMD EPYC).", "a search of cuts and their faces on the learned potential PET-MAD (40 atoms): 660 s on 16 vCPUs (AMD EPYC).", "r²SCAN relaxation of a slab, in VASP, 2 runs (40 atoms): 5,044 to 11,909 s each on 32 vCPUs (AMD EPYC, Intel Xeon).", "r²SCAN trial of moments, in VASP (40 atoms): 1,946 s on 32 vCPUs (Intel Xeon).", "r²SCAN relaxation of a slab, from a shake, in VASP (40 atoms): 7,200 s on 32 vCPUs (AMD EPYC).", "r²SCAN single point of a slab, in VASP, 4 runs (40 atoms): 796 to 4,686 s each on 32 vCPUs (AMD EPYC).", "r²SCAN single point of the closed cell, in VASP (40 atoms): 1,810 s on 32 vCPUs (AMD EPYC).", "r²SCAN single point of a partly opened cut, in VASP, 10 runs (40 atoms): 1,122 to 2,561 s each on 32 vCPUs (AMD EPYC).", "PBEsol relaxation of the crystal, in VASP (8 atoms): 310 s on 32 vCPUs (AMD EPYC).", "PBEsol single point of the closed cell, in VASP (40 atoms): 1,260 s on 32 vCPUs (AMD EPYC).", "PBEsol single point of a slab, in VASP, 2 runs (40 atoms): 1,136 to 1,366 s each on 32 vCPUs (AMD EPYC, Intel Xeon).", "PBEsol single point of a partly opened cut, in VASP (40 atoms): 926 s on 32 vCPUs (AMD EPYC).", "RPBE relaxation of the crystal, in VASP (8 atoms): 502 s on 32 vCPUs (AMD EPYC).", "RPBE single point of the closed cell, in VASP (40 atoms): 870 s on 32 vCPUs (AMD EPYC).", "RPBE single point of a slab, in VASP, 2 runs (40 atoms): 1,009 to 1,191 s each on 32 vCPUs (AMD EPYC).", "RPBE single point of a partly opened cut, in VASP (40 atoms): 1,258 s on 32 vCPUs (AMD EPYC).", "r²SCAN+rVV10 single point of the closed cell, in VASP (40 atoms): 1,255 s on 32 vCPUs (AMD EPYC).", "r²SCAN+rVV10 single point of a slab, in VASP, 2 runs (40 atoms): 1,891 to 1,984 s each on 32 vCPUs (AMD EPYC).", "r²SCAN+rVV10 single point of a partly opened cut, in VASP (40 atoms): 1,891 s on 32 vCPUs (AMD EPYC).", "r²SCAN phonons and stiffness of the unstrained crystal, in VASP (32 atoms): 7,366 s on 32 vCPUs (AMD EPYC)."]}